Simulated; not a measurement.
{"material": "amorphous Ti₀.₇La₀.₃O₁.₅₉N₀.₁₈ on Si", "family": "amorphous insulators on silicon, germanium and other cubic channels", "design": {"channel": "Si", "host": "Ti", "guest": "La", "share": 0.3, "nitrogen": 0.1}, "what": "one cell of amorphous Ti₀.₇La₀.₃O₁.₅₉N₀.₁₈", "formula": "La11Ti26N7O58", "method": "Quenched from the melt with the learned potential PET-MAD, which also gave the vibrations, and relaxed with its cell in r²SCAN (our DFT code). The gap with vibrations is from one snapshot, so its difference from the gap at rest is noisy. A gap is at Γ. It passes over one filled level for every 20 anions, and up to as many empty ones that are spread over fewer than ten atoms. The number of empty levels that are passed over is 2 in r²SCAN, 2 in HSE06, and in dielectric-dependent PBE0 2 at rest and 3 in the snapshot. So those four gaps may not all end on the same level. With 2 empty levels passed over in each, and the same filled ones, the gaps would be 3.16, 4.18, 4.63 and 4.40 eV. Our DFT code is version 0.2.0, and VASP is version 6.6.1, in our patched build r10. PET-MAD gives forces in two ways, as the gradient of its energy and by a quicker direct prediction, which needn't agree with it. This cell was quenched with the gradient, and the glasses in the method's own check against measurements with the direct forces. The optical permittivity is from r²SCAN in VASP.", "check_against_measurements": {"summary": "This method failed its check, against internal photoemission from one group on 12 channels and photoemission from seven groups on silicon. Between channels, a change in the insulator's conduction edge over the channel's valence edge was 0.68 eV off (root mean square), where 0.5 was allowed and predicting no change gives 0.70. A change of insulator was 0.69 eV off for electrons, against 0.64, and 0.87 for holes, against 0.92. Without silica, both were about twice as far off as predicting no change. Against internal photoemission, the conduction edges of insulators other than silica lay 0.5 eV too low on silicon, on average, and 0.5 eV too high on germanium. Barriers for holes were 0.7 eV too high on average, and Al₂O₃'s and HfO₂'s on silicon 0.9 to 2.3 eV too high. Nine of the alloy channels weren't compared, SiGe among them. The channel's gap, which the barrier for electrons subtracts, is unchecked, as are the density, the permittivity and the bonds.", "properties": {}}, "caveats": ["By our own rule, a cell is partly crystallised if its cations' strongest Bragg peak is over half a perfect crystal's. Glassy ones have 0.15 to 0.4 of it, and some lie between.", "The hybrid's gaps of these glasses can miss those of real films by about 2 eV either way. Silica's is 9.9 eV against a measured 8.9 (Afanas'ev and Stesmans, 2000)."], "quench_ps": 13.8, "partly_crystallised": false, "density_g_cm3": 4.38, "optical_permittivity_zz": 4.664, "gap_ev": {"r2scan": 3.157, "hse06": 4.176, "dielectric_dependent_pbe0": 4.631, "dielectric_dependent_pbe0_with_vibrations": 4.46}, "cations": {"La": {"anions_around": 7.636, "median_bond_angstrom": 2.522}, "Ti": {"anions_around": 4.923, "median_bond_angstrom": 1.895}}, "largest_force_left_ev_angstrom": 0.033, "structure_from_learned_potential": {"lattice_angstrom": [[11.303, 0.0, 0.0], [0.0, 11.303, 0.0], [0.0, 0.0, 11.303]], "sites_fractional": [["O", 0.5042, 0.508, 0.8063], ["O", 0.4838, 0.1835, 0.952], ["O", 0.8017, 0.0728, 0.2832], ["O", 0.2651, 0.9416, 0.4897], ["Ti", 0.7188, 0.1604, 0.5964], ["Ti", 0.147, 0.5892, 0.3898], ["N", 0.6345, 0.0761, 0.7274], ["Ti", 0.2112, 0.4265, 0.6721], ["O", 0.9885, 0.5286, 0.3852], ["O", 0.054, 0.4119, 0.7071], ["La", 0.0447, 0.5283, 0.9207], ["O", 0.2373, 0.6024, 0.744], ["Ti", 0.0128, 0.3892, 0.2673], ["O", 0.9814, 0.6849, 0.0165], ["O", 0.7201, 0.3081, 0.1259], ["La", 0.4854, 0.2707, 0.7545], ["La", 0.8497, 0.7838, 0.9016], ["Ti", 0.2725, 0.3374, 0.4354], ["N", 0.0511, 0.4338, 0.1216], ["Ti", 0.7801, 0.3057, 0.9698], ["O", 0.2555, 0.1796, 0.3741], ["Ti", 0.7294, 0.9729, 0.3855], ["Ti", 0.7068, 0.7944, 0.1988], ["La", 0.7903, 0.417, 0.5455], ["O", 0.0434, 0.9591, 0.9976], ["O", 0.2032, 0.8646, 0.7846], ["O", 0.7968, 0.8222, 0.3668], ["O", 0.6824, 0.9161, 0.9215], ["N", 0.2059, 0.7194, 0.5084], ["N", 0.9388, 0.3276, 0.9186], ["Ti", 0.8762, 0.6694, 0.383], ["N", 0.8408, 0.2311, 0.6817], ["O", 0.5231, 0.8495, 0.7578], ["La", 0.6296, 0.6857, 0.6322], ["N", 0.1777, 0.4137, 0.3185], ["O", 0.3876, 0.4919, 0.1835], ["O", 0.2641, 0.2844, 0.6021], ["O", 0.6161, 0.918, 0.278], ["O", 0.399, 0.1079, 0.1634], ["N", 0.0471, 0.8793, 0.6025], ["Ti", 0.5033, 0.5044, 0.3698], ["Ti", 0.6603, 0.5138, 0.8603], ["La", 0.4847, 0.3062, 0.1374], ["La", 0.1932, 0.0709, 0.6544], ["O", 0.0901, 0.9674, 0.3191], ["O", 0.3628, 0.8513, 0.304], ["O", 0.4209, 0.641, 0.3813], ["Ti", 0.1204, 0.8624, 0.458], ["O", 0.0239, 0.2193, 0.2473], ["Ti", 0.3598, 0.7832, 0.4492], ["Ti", 0.4061, 0.0607, 0.0141], ["O", 0.595, 0.7371, 0.1028], ["O", 0.7677, 0.2391, 0.4439], ["O", 0.4523, 0.9081, 0.0037], ["O", 0.2632, 0.3057, 0.09], ["O", 0.2478, 0.5424, 0.9929], ["O", 0.6602, 0.6846, 0.8669], ["O", 0.7599, 0.4986, 0.0081], ["Ti", 0.5461, 0.8053, 0.9116], ["La", 0.0881, 0.1975, 0.0259], ["O", 0.4237, 0.3631, 0.3933], ["O", 0.8354, 0.392, 0.2867], ["O", 0.8197, 0.0125, 0.5311], ["La", 0.0358, 0.8117, 0.1648], ["O", 0.7427, 0.5192, 0.7287], ["O", 0.0863, 0.167, 0.8063], ["Ti", 0.3448, 0.5588, 0.8611], ["O", 0.6059, 0.4788, 0.2397], ["La", 0.3803, 0.7091, 0.1453], ["Ti", 0.1387, 0.7472, 0.6906], ["O", 0.6183, 0.2892, 0.6076], ["O", 0.254, 0.0638, 0.9514], ["O", 0.0589, 0.1402, 0.5081], ["O", 0.5996, 0.518, 0.492], ["O", 0.7939, 0.6335, 0.2395], ["O", 0.1919, 0.6383, 0.2441], ["Ti", 0.0989, 0.1242, 0.3609], ["O", 0.3052, 0.3963, 0.804], ["O", 0.782, 0.1448, 0.9685], ["Ti", 0.7417, 0.0453, 0.8505], ["O", 0.8081, 0.6265, 0.5128], ["Ti", 0.183, 0.9156, 0.9423], ["O", 0.6014, 0.034, 0.4934], ["O", 0.6532, 0.3428, 0.8769], ["O", 0.0248, 0.7441, 0.3713], ["O", 0.0159, 0.6943, 0.769], ["O", 0.4045, 0.0739, 0.6626], ["Ti", 0.5259, 0.9771, 0.6439], ["Ti", 0.9737, 0.2741, 0.7655], ["Ti", 0.7438, 0.2247, 0.2859], ["Ti", 0.2283, 0.4497, 0.1496], ["O", 0.8239, 0.8457, 0.1121], ["La", 0.4356, 0.044, 0.3524], ["O", 0.2192, 0.8174, 0.059], ["O", 0.7883, 0.8025, 0.6733], ["O", 0.4872, 0.8327, 0.5365], ["O", 0.228, 0.4872, 0.5199], ["O", 0.4215, 0.6896, 0.925], ["Ti", 0.7507, 0.4816, 0.1754], ["O", 0.5881, 0.1994, 0.2855], ["Ti", 0.887, 0.92, 0.6414], ["O", 0.882, 0.9787, 0.7944]]}, "structure_after_r2scan": {"lattice_angstrom": [[11.315, 0.061, 0.237], [0.061, 11.425, -0.073], [0.237, -0.073, 11.146]], "sites_fractional": [["O", 0.5065, 0.5178, 0.7975], ["O", 0.4888, 0.1725, 0.949], ["O", 0.8082, 0.0689, 0.2739], ["O", 0.2686, 0.9366, 0.4924], ["Ti", 0.7291, 0.1608, 0.5991], ["Ti", 0.1465, 0.5877, 0.3916], ["N", 0.6419, 0.0718, 0.7264], ["Ti", 0.2174, 0.4276, 0.6689], ["O", 0.9858, 0.5291, 0.3898], ["O", 0.0609, 0.415, 0.7114], ["La", 0.0427, 0.5309, 0.9252], ["O", 0.241, 0.6063, 0.7426], ["Ti", 0.0131, 0.3882, 0.2705], ["O", 0.9828, 0.6958, 0.014], ["O", 0.731, 0.3122, 0.1264], ["La", 0.4848, 0.2694, 0.7579], ["La", 0.845, 0.7776, 0.8947], ["Ti", 0.2725, 0.3342, 0.4288], ["N", 0.0511, 0.4284, 0.1209], ["Ti", 0.7774, 0.3059, 0.9634], ["O", 0.2551, 0.1754, 0.375], ["Ti", 0.7375, 0.9721, 0.3814], ["Ti", 0.7018, 0.791, 0.1977], ["La", 0.7798, 0.4167, 0.5385], ["O", 0.0419, 0.9761, 0.0115], ["O", 0.1942, 0.8649, 0.7906], ["O", 0.8104, 0.8255, 0.3557], ["O", 0.6759, 0.914, 0.9257], ["N", 0.2072, 0.718, 0.5092], ["N", 0.9374, 0.3294, 0.9171], ["Ti", 0.876, 0.6666, 0.3798], ["N", 0.8424, 0.2366, 0.6841], ["O", 0.5225, 0.8526, 0.7611], ["La", 0.6209, 0.6843, 0.6383], ["N", 0.1762, 0.4092, 0.3168], ["O", 0.3905, 0.4856, 0.167], ["O", 0.2644, 0.2849, 0.5988], ["O", 0.6201, 0.9162, 0.2813], ["O", 0.4035, 0.1143, 0.1688], ["N", 0.0478, 0.8804, 0.6046], ["Ti", 0.5001, 0.5031, 0.3736], ["Ti", 0.6568, 0.5154, 0.8616], ["La", 0.4926, 0.3047, 0.1351], ["La", 0.1974, 0.0663, 0.6556], ["O", 0.0913, 0.9679, 0.3256], ["O", 0.3714, 0.8502, 0.3038], ["O", 0.42, 0.64, 0.3754], ["Ti", 0.1219, 0.8582, 0.4577], ["O", 0.0225, 0.2191, 0.2539], ["Ti", 0.3633, 0.7839, 0.4506], ["Ti", 0.4033, 0.0609, 0.0188], ["O", 0.5896, 0.7395, 0.1026], ["O", 0.7758, 0.2333, 0.442], ["O", 0.4442, 0.9077, 0.0114], ["O", 0.2662, 0.303, 0.0807], ["O", 0.2432, 0.5429, 0.9917], ["O", 0.6565, 0.6855, 0.8654], ["O", 0.7619, 0.503, 0.0063], ["Ti", 0.5423, 0.8064, 0.9164], ["La", 0.0858, 0.2009, 0.0258], ["O", 0.4235, 0.3589, 0.3775], ["O", 0.8338, 0.3958, 0.2929], ["O", 0.8257, 0.0137, 0.5262], ["La", 0.014, 0.8283, 0.1688], ["O", 0.7457, 0.5151, 0.7296], ["O", 0.086, 0.1681, 0.806], ["Ti", 0.345, 0.5622, 0.8574], ["O", 0.6079, 0.4829, 0.2424], ["La", 0.3725, 0.7067, 0.1452], ["Ti", 0.1385, 0.7471, 0.6912], ["O", 0.6216, 0.2862, 0.6093], ["O", 0.2538, 0.0649, 0.9557], ["O", 0.0603, 0.1428, 0.5173], ["O", 0.5836, 0.5131, 0.5028], ["O", 0.7977, 0.6352, 0.2349], ["O", 0.1958, 0.6288, 0.2459], ["Ti", 0.0987, 0.1244, 0.3659], ["O", 0.312, 0.4013, 0.7993], ["O", 0.7745, 0.1481, 0.968], ["Ti", 0.737, 0.0409, 0.8561], ["O", 0.7872, 0.6261, 0.5017], ["Ti", 0.1794, 0.9201, 0.9512], ["O", 0.6061, 0.0297, 0.4935], ["O", 0.6372, 0.3506, 0.8925], ["O", 0.027, 0.741, 0.3746], ["O", 0.0127, 0.6877, 0.7615], ["O", 0.4089, 0.0752, 0.6643], ["Ti", 0.5308, 0.9768, 0.6446], ["Ti", 0.9783, 0.2774, 0.7617], ["Ti", 0.7521, 0.2215, 0.2821], ["Ti", 0.2324, 0.4448, 0.1431], ["O", 0.8134, 0.8477, 0.1036], ["La", 0.4416, 0.0405, 0.3537], ["O", 0.2081, 0.8238, 0.0694], ["O", 0.7871, 0.8028, 0.6656], ["O", 0.4895, 0.8293, 0.5374], ["O", 0.2344, 0.4875, 0.5155], ["O", 0.4178, 0.6918, 0.9255], ["Ti", 0.7548, 0.4823, 0.1753], ["O", 0.5982, 0.1974, 0.285], ["Ti", 0.8846, 0.9203, 0.6395], ["O", 0.8793, 0.9728, 0.7984]]}, "run_times": ["r²SCAN and HSE06 on the channel's crystal in our DFT code (8 atoms): 26 s on 16 vCPUs (Intel Xeon).", "melt and quench of the insulator on the channel with PET-MAD, 10 runs (214 atoms): 973 to 1,450 s each on 16 vCPUs (AMD EPYC, Intel Xeon).", "r²SCAN relaxation of the stack in our DFT code, 10 runs (214 atoms): 121 to 235 s each on 16 vCPUs (AMD EPYC, Intel Xeon).", "melt, quench and vibrations of the glass with PET-MAD, on its energy's gradient, 6 runs (102 atoms): 3,514 to 3,897 s each on 4 vCPUs (AMD EPYC).", "r²SCAN relaxation of the glass in our DFT code, 6 runs (102 atoms): 158 to 529 s each on 16 vCPUs (AMD EPYC).", "levels of the glass in our DFT code, once with HSE06 and twice with dielectric-dependent PBE0, 6 runs (102 atoms): 298 to 907 s each on 16 vCPUs (AMD EPYC, Intel Xeon)."]}